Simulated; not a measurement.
{"formula": "Sn2SiSe4", "space_group": "Cm", "property": "band gap", "method": {"name": "HSE06, without phonons or spin–orbit coupling, but for the values that name the coupling", "program": "dft", "known_error": "In our tests on 27 semiconductors to which it gave under 1 eV, HSE06 missed the measured gap by 0.2 eV on average."}, "notes": ["The change that spin–orbit coupling makes to the gap is from HSE06 made self-consistent with it.", "In our tests on 16 gaps under 4 eV, HSE06 with the coupling was 0.2 eV narrower than measured on average, and it can be 1 eV narrower in an ionic crystal.", "Coordinates of k are in the reciprocal axes of the conventional cell."], "values": {"band_gap_eV": 0.8, "gap_type": "indirect", "valence_top_at": "Γ", "conduction_bottom_at": "zone-boundary point k = (0, 0, 0.5)", "least_direct_gap_eV": 1.08, "least_direct_gap_at": "zone-boundary point k = (1, 0, −0.5)", "band_gap_with_spin_orbit_eV": 0.71, "least_direct_gap_with_spin_orbit_eV": 1.05}, "structure": {"cell": {"a": 9.694, "b": 7.679, "c": 6.364, "beta": 119.41}, "sites": [["Sn", "4b", 0, 0.2265, 0], ["Si", "2a", 0.3658, 0, 0.4636], ["Se", "2a", 0.3407, 0, 0.0827], ["Se", "2a", 0.6084, 0, 0.8192], ["Se", "4b", 0.257, 0.2567, 0.4721]], "relaxed_in": "r²SCAN+rVV10", "starting_structure": "a calculated one from the Alexandria database"}, "ground_state": {"method": "r²SCAN+rVV10", "program": "dft", "energy_above_hull_meV_per_atom": 81, "band_gap_eV": 0.53, "band_gap_with_spin_orbit_eV": 0.45, "magnetic_order": "none"}, "notes_on_the_results": {"notes": ["The remaining notes are on the crystal's structure and ground state.", "Another structure of this formula, one built by analogy with a form of Pb₂SiSe₄, in space group P2_1/c, lies 77 meV per atom below the crystal."]}, "run_times": {"this_property": ["HSE06 single point with band energies, 2 runs (7 atoms): 24 s (18 k-points, bands at 2 k-points) and 30 s (80 k-points, bands at 7 k-points) on 16 vCPUs (Intel Xeon).", "HSE06+SOC single point with band energies (7 atoms, 18 k-points, bands at 2 k-points): 2.1 min on 16 vCPUs (Intel Xeon).", "Together these used 48 vCPU-minutes."]}}